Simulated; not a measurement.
{"formula": "RuCuZn6", "space_group": "Cmmm", "property": "electric field gradients and quadrupole couplings", "method": {"name": "r²SCAN", "program": "dft", "known_error": "In our tests on 74 crystals, 83 quadrupole couplings of various elements lay typically 10% from the measured ones, and within 25% four times in five, though small ones can be far off."}, "notes": ["The gradients are for atoms at rest. Vzz is the tensor's principal value of largest size. A coupling is the size of eQVzz/h, for the isotope's tabulated quadrupole moment Q (Stone, IAEA, INDC(NDS)-0833, 2021). A site's number counts its element's sites in the structure's order."], "caution": "Some of these results are doubtful; see the notes after them.", "values": {"sites": {"Ru": {"Vzz_1e21_V_per_m2": -3.25, "asymmetry": 0.17, "isotope": "101Ru", "quadrupole_coupling_size_MHz": 36.2, "highest_NQR_line_MHz": 10.8}, "Cu": {"Vzz_1e21_V_per_m2": 2.82, "asymmetry": 0.34, "Vzz_axis": "along b", "isotope": "63Cu", "quadrupole_coupling_size_MHz": 15.0, "highest_NQR_line_MHz": 7.65}, "Zn1": {"Vzz_1e21_V_per_m2": -7.87, "asymmetry": 0.13, "isotope": "67Zn", "quadrupole_coupling_size_MHz": 23.2, "highest_NQR_line_MHz": 6.94}, "Zn2": {"Vzz_1e21_V_per_m2": 3.94, "asymmetry": 0.36, "isotope": "67Zn", "quadrupole_coupling_size_MHz": 11.6, "highest_NQR_line_MHz": 3.4}, "Zn3": {"Vzz_1e21_V_per_m2": 4.07, "asymmetry": 0.54, "isotope": "67Zn", "quadrupole_coupling_size_MHz": 12.0, "highest_NQR_line_MHz": 3.42}}}, "structure": {"cell": {"a": 6.493, "b": 8.201, "c": 4.028}, "sites": [["Ru", "2a", 0, 0, 0], ["Cu", "2b", 0.5, 0, 0], ["Zn", "4e", 0.25, 0.25, 0], ["Zn", "4h", 0.2793, 0, 0.5], ["Zn", "4j", 0, 0.2194, 0.5]], "relaxed_in": "r²SCAN", "starting_structure": "a calculated one from the Alexandria database"}, "ground_state": {"method": "r²SCAN", "program": "dft", "energy_above_hull_meV_per_atom": 67, "magnetic_order": "none"}, "notes_on_the_results": {"notes": ["By Löwdin's projections, Cu's d orbitals hold 9.84 electrons, and dxy + dx²−y² − (dxz + dyz)/2 − dz² is −0.02, with z along the axis of Vzz. These counts move charge from anions to cations, so they compare only between sites with like neighbours, and to about 0.03 electron. A positive imbalance makes Vzz more positive, but uneven p orbitals, which aren't counted, often outweigh it.", "At Ru, Zn1, Zn2 and Zn3, a coarser mesh of k-points may change the gradient by up to a quarter, or by 0.04 × 10²¹ V/m² where it is small."]}, "run_times": {"this_property": ["r²SCAN single point with electric field gradients, 2 runs (8 atoms): 14 s (1,728 k-points) and 31 s (3,718 k-points) on 16 vCPUs (AMD EPYC).", "r²SCAN single point (8 atoms, 768 k-points): 42 s on 4 vCPUs (AMD EPYC).", "Together these used 15 vCPU-minutes."]}}